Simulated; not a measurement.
{"formula": "Ti2AlC", "space_group": "R3m", "property": "orbital make-up of the electronic states", "method": {"name": "r²SCAN, with Löwdin's projections of the states", "program": "our DFT code", "known_error": "In our tests on 61 crystals, our DFT code and VASP agreed within 0.05 eV on a centre and 1 point on a share nine times in ten, but another choice of orbitals often changes a share by 10 to 60% of itself, and typically moves a centre by 0.1 eV, or by 0.3 for an early metal's d and 0.7 for a metal's p."}, "notes": ["Our DFT code projects the states on free atoms' orbitals, made orthogonal by Löwdin's method, and our own script averages over energy, so counts and shares are approximate.", "A shell's centre is the mean energy of the middle 80% of its filled states, over all its element's atoms, and its marks are the means around their 10% and 90% points. Its count includes its share of the bonds, so a formally empty shell has one too.", "Energies are from the Fermi level, and states are counted down to −17 eV. A shell may have gaps between its marks, so its centre is a mean and needn't be a level. Weight in a distant band can pull a mark far out, and the centre too.", "Densities of states are of both spins, and are converged to about 5%, except beside narrow peaks and in dips. Those at the Fermi level are averaged over about 0.1 eV, so beside a steep edge they take in its tail.", "The rest of the states lies in shells that aren't named, such as most elements' outer s, or in no orbital, as between the atoms. Most metals' empty p shells aren't projected on, so their neighbours' counts and shares take in part of that weight."], "caution": "The crystal's structure or ground state is in some doubt; see the notes after the results.", "structure": {"cell": {"a": 3.049, "c": 20.66}, "sites": [["Ti", "3a", 0, 0, 0], ["Ti", "3a", 0, 0, 0.2224], ["Al", "3a", 0, 0, 0.4446], ["C", "3a", 0, 0, 0.6119]], "relaxed_in": "r²SCAN", "starting_structure": "a calculated one from the Alexandria database"}, "values": {"filled_shells": {"Ti 3d": {"electrons_per_atom": 2.8, "centre_eV": -2.22, "lower_mark_eV": -6.2, "upper_mark_eV": -0.5}, "Al 3p": {"electrons_per_atom": 2.3, "centre_eV": -2.6, "lower_mark_eV": -6.3, "upper_mark_eV": -0.7}, "C 2p": {"electrons_per_atom": 3.3, "centre_eV": -3.48, "lower_mark_eV": -4.9, "upper_mark_eV": -2.4}}, "states_at_the_fermi_level_per_eV_per_atom": 0.32, "mean_states_per_eV_per_atom_in_ranges_from_the_fermi_level": {"−1.5 to 0 eV": 0.62, "−0.3 to 0 eV": 0.3, "0 to 0.3 eV": 0.4, "0 to 1.5 eV": 0.46}, "shares_at_the_fermi_level_percent": {"Ti 3d": 81, "Al 3p": 10, "C 2p": 2, "the rest": 8}, "states_at_the_fermi_level_per_eV_per_atom_of_its_element": {"Ti 3d": 0.51, "Al 3p": 0.12, "C 2p": 0.024}}, "ground_state": {"method": "r²SCAN", "program": "our DFT code", "energy_above_hull_meV_per_atom": 27, "magnetic_order": "none"}, "notes_on_the_results": {"notes": ["Within 1.5 eV of the Fermi level the density of states, per eV and atom and averaged over about 0.1 eV, is highest (1.06) at −0.75 eV. It stays above half of that from −1.63 to −0.43 eV. Within 1.5 eV of the Fermi level it is lowest (0.30) at −0.10 eV.", "The remaining notes are on the crystal's structure and ground state.", "The crystal lies 27 meV per atom above another structure of this formula, one from the Materials Project in space group P6_3/mmc."]}, "run_times": {"this_property": ["Our DFT code, r²SCAN single point with density of states (4 atoms, 13×13×13 k-mesh, 25×25×25 k-mesh for the density of states): 18 s on 16 vCPUs (AMD EPYC)."]}}